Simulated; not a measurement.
{"formula": "Rb6I5", "space_group": "C2/m", "property": "effective masses", "method": {"name": "r²SCAN+rVV10 without spin–orbit coupling or phonons, as the bare bands' conductivity masses, averaged over each edge's carriers at 300 K", "program": "The DFT code and BoltzTraP2 26.3.1", "known_error": "We have no test on magnets or on bands as narrow as its holes', whose masses depend strongly on the functional, and whose real carriers often hop as small polarons."}, "notes": ["A carrier's mass is the harmonic mean over directions.", "The distance to the next band is the least at one k-point, among the states within 0.1 eV of the edge.", "The moments are held in their order, which a real crystal may have lost at 300 K. Another order, even of nearly the same energy, can halve or double a heavy mass.", "The remaining notes are on the crystal's structure and ground state.", "r²SCAN+rVV10 can choose the wrong magnetic order, or give one to a crystal that really has none."], "values": {"electron_mass_mₑ": 2.1, "electron_masses_by_direction_mₑ": {"at 2° from a": 1.3, "at 2° from the normal to the ab plane": 2.6, "along b": 3.5}, "electron_density_of_states_mass_mₑ": 2.7, "effective_density_of_conduction_states_at_300_K_per_cm3": 1.1e+20, "distance_to_the_next_conduction_band_of_its_spin_eV": 0.76, "hole_mass_mₑ": 3.3, "hole_masses_by_direction_mₑ": {"at 9° from the normal to the bc plane": 1.9, "at 9° from c": 4.6, "along b": 5.8}, "hole_density_of_states_mass_mₑ": 3.3, "effective_density_of_valence_states_at_300_K_per_cm3": 1.5e+20, "distance_to_the_next_valence_band_of_its_spin_eV": "over 3"}, "structure": {"cell": {"a": 8.93, "b": 15.453, "c": 8.928, "beta": 109.55}, "sites": [["Rb", "4i", 0.2552, 0, 0.7495], ["Rb", "8j", 0.2452, 0.3364, 0.7457], ["I", "2a", 0, 0, 0], ["I", "4g", 0, 0.33, 0], ["I", "4h", 0, 0.1659, 0.5]], "relaxed_in": "r²SCAN+rVV10", "starting_structure": "a calculated one from the Alexandria database"}, "ground_state": {"method": "r²SCAN+rVV10", "program": "dft", "energy_above_hull_meV_per_atom": 30, "magnetic_order": "antiferromagnetic"}, "notes_on_the_results": {"notes": ["Holes: 1.95 mₑ at 9° from the normal to the bc plane, 4.59 at 9° from c and 5.80 along b, with a harmonic mean of 3.32. Their density-of-states mass, with all bands and valleys, is 3.25 mₑ. At the edge's own wavevector, the next band of its spin lies 3.91 eV lower. Among the states within 0.1 eV of the edge, that vertical distance falls to about 3.72 eV.", "The magnetic cell is twice as large as the crystal's primitive cell. That folds the bands, so the next band can be the same one, brought from another wavevector.", "The remaining notes are on the crystal's structure and ground state.", "Each spin is spread over several atoms or lies between them. The spin density's absolute value adds up to 0.93 μB per formula unit, and the moments within atomic spheres, without their signs, to 0.11. The state that counts as parallel spins has a net moment of 1.00 μB per formula unit."]}, "run_times": {"this_property": ["r²SCAN+rVV10 single point with band energies, 5 runs (22 atoms, 45 k-points, spin-polarised): from 74 s (bands at 18 k-points) to 8.1 min (bands at 320 k-points) on 16 vCPUs (Intel Xeon), summing to 22 min.", "BoltzTraP2, band interpolation and Boltzmann transport (22 atoms, 4 bands, 375 irreducible k-points): 4 s on 4 vCPUs (AMD EPYC).", "Together these used 5.9 vCPU-hours."]}}